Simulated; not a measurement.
{"formula": "PtCuZn3Sn2", "space_group": "P6_3/mmc", "property": "electric field gradients and quadrupole couplings", "method": {"name": "r²SCAN", "program": "dft", "known_error": "In our tests on 74 crystals, 83 quadrupole couplings of various elements lay typically 10% from the measured ones, and within 25% four times in five, though small ones can be far off."}, "notes": ["Spin–orbit coupling is left out, which can move the gradients at and beside Pt and Sn. In our tests it moved some heavy elements' by next to nothing, and Bi's in Bi₂Se₃ by over half.", "The remaining notes are on the crystal's structure and ground state.", "r²SCAN puts grey tin, the reference for Sn, about 0.1 eV per atom too far below white tin, the metal (against the real difference in Mehl et al., arXiv:2010.07168). So a metal's formation energy can be about 0.1 eV too high for each Sn atom, as our fit to measured intermetallics also finds, with a wide scatter. That changes its energy above the hull only where elemental Sn is a competing phase."], "caution": "Some of these results are doubtful; see the notes after them.", "values": {"sites": null}, "structure": {"cell": {"a": 4.295, "c": 15.398}, "sites": [["Pt", "2a", 0, 0, 0], ["Cu", "2c", "1/3", "2/3", 0.25], ["Zn", "2d", "1/3", "2/3", 0.75], ["Zn", "4e", 0, 0, 0.1706], ["Sn", "4f", "1/3", "2/3", 0.0743]], "relaxed_in": "r²SCAN", "starting_structure": "a calculated one, made by putting other elements into a structure from the Materials Project or the Crystallography Open Database and relaxing it with the learned potential PET-OMat"}, "ground_state": {"method": "r²SCAN", "program": "dft", "energy_above_hull_meV_per_atom": 49, "magnetic_order": "none"}, "notes_on_the_results": {"notes": ["The gradients are for atoms at rest. Vzz is the tensor's principal value of largest size, in 10²¹ V/m², and η its asymmetry. A site's number counts its element's sites in the structure's order. None is given as a value, since a gradient at Pt didn't settle.", "The gradient at Pt didn't settle, since its Vzz of about −1.15 changes by 0.29 on a coarser mesh of k-points.", "Vzz at other sites: Cu +1.16, Zn1 +9.19, Zn2 −4.48, Sn +3.43.", "At another element's site that isn't called unsure, a coarser mesh of k-points may change the gradient by up to a quarter, or by 0.04 × 10²¹ V/m² where it is small."]}, "run_times": {"this_property": ["r²SCAN single point with electric field gradients (14 atoms, 1,125 k-points, 800 eV cutoff): 47 s on 16 vCPUs (AMD EPYC).", "r²SCAN single point with electric field gradients (14 atoms, 576 k-points, 800 eV cutoff): 96 s on 4 vCPUs (AMD EPYC).", "Together these used 19 vCPU-minutes."]}}